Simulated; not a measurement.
{"formula": "C16H15BrN2S2", "space_group": "P-1", "property": "spin–orbit splittings at the band edges", "method": {"name": "r²SCAN with spin–orbit coupling", "program": "dft", "known_error": "In our tests on 11 semiconductors with no atom heavier than tellurium, r²SCAN's split-off energies were typically 5% under the measured ones (in Carrier and Wei, arXiv:cond-mat/0403409), while its gaps are usually too narrow, and its spin splittings have had only one test against measurement (Sakano et al., arXiv:1205.3005)."}, "notes": ["The bands, and so the gap, were made self-consistent with spin–orbit coupling, with no atom moved.", "The crystal has an inversion, which with time reversal keeps every level twofold, so no band's spins are split.", "Coordinates of k are in the reciprocal axes of the conventional cell.", "The remaining notes are on the crystal's structure and ground state.", "In a crystal of molecules, the gap in r²SCAN+rVV10 was typically 35 to 45% narrower than by G₀W₀ in our tests."], "structure": {"cell": {"a": 7.264, "b": 7.456, "c": 14.111, "alpha": 93.76, "beta": 97.33, "gamma": 102.34}, "sites": [["C", "2i", 0.014, 0.3632, 0.1411], ["C", "2i", 0.0249, 0.2318, 0.9783], ["C", "2i", 0.0509, 0.4337, 0.2446], ["C", "2i", 0.0619, 0.9824, 0.3036], ["C", "2i", 0.0994, 0.0699, 0.3956], ["C", "2i", 0.1366, 0.6064, 0.7139], ["C", "2i", 0.1602, 0.6768, 0.9127], ["C", "2i", 0.1602, 0.8828, 0.1517], ["C", "2i", 0.209, 0.9741, 0.249], ["C", "2i", 0.2739, 0.8266, 0.0887], ["C", "2i", 0.2894, 0.5395, 0.7775], ["C", "2i", 0.2866, 0.151, 0.4379], ["C", "2i", 0.3354, 0.6417, 0.8785], ["C", "2i", 0.3948, 0.0604, 0.2909], ["C", "2i", 0.434, 0.1471, 0.3837], ["C", "2i", 0.4278, 0.6736, 0.4136], ["H", "2i", 0.0182, 0.924, 0.565], ["H", "2i", 0.0838, 0.0797, 0.7275], ["H", "2i", 0.1153, 0.5385, 0.6411], ["H", "2i", 0.1112, 0.5827, 0.2531], ["H", "2i", 0.1546, 0.3678, 0.2834], ["H", "2i", 0.1806, 0.7553, 0.7095], ["H", "2i", 0.2391, 0.3921, 0.7831], ["H", "2i", 0.3577, 0.7879, 0.4226], ["H", "2i", 0.3708, 0.561, 0.4548], ["H", "2i", 0.4025, 0.5599, 0.9281], ["H", "2i", 0.4204, 0.5568, 0.7452], ["H", "2i", 0.4045, 0.6243, 0.3378], ["H", "2i", 0.439, 0.7725, 0.8799], ["H", "2i", 0.4197, 0.7894, 0.5868], ["H", "2i", 0.5125, 0.0603, 0.2511], ["N", "2i", 0.0277, 0.1568, 0.892], ["N", "2i", 0.1536, 0.7531, 0.0049], ["S", "2i", 0.1919, 0.3134, 0.0784], ["S", "2i", 0.3183, 0.2497, 0.5569], ["Br", "2i", 0.4647, 0.1674, 0.8969]], "relaxed_in": "r²SCAN+rVV10", "starting_structure": "a measured one from the Crystallography Open Database"}, "values": {"r²SCAN_gap_without_the_coupling_eV": 2.91, "r²SCAN_gap_with_the_coupling_eV": 2.91, "valence_top_at": "near k = (0.5, 0.04, −0.21)", "conduction_bottom_at": "zone-boundary point k = (0.5, −0.5, 0)", "valence_spin_splitting_meV": 0, "valence_spin_splitting_coefficient_α_eV_Å": 0, "conduction_spin_splitting_meV": 0, "conduction_spin_splitting_coefficient_α_eV_Å": 0}, "ground_state": {"method": "r²SCAN+rVV10", "program": "dft", "energy_above_hull_meV_per_atom": 220, "magnetic_order": "none"}, "notes_on_the_results": {"notes": ["Without the coupling, neither edge is a threefold level that lies clear of the other bands, so no split-off energy is given."]}, "run_times": {"this_property": ["r²SCAN single point, 2 runs (72 atoms): 11 s (18 k-points) and 21 s (60 k-points) on 16 vCPUs (AMD EPYC).", "r²SCAN single point with band energies, 2 runs (72 atoms, 18 k-points): 27 s (bands at 73 k-points) and 54 s (bands at 76 k-points) on 16 vCPUs.", "r²SCAN+SOC single point with band energies (72 atoms, 18 k-points, with a search for the band edges over many further k-points): 32 s on 16 vCPUs (AMD EPYC).", "Together these used 39 vCPU-minutes."]}}